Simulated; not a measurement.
{"formula": "Bi2MnTiO6", "space_group": "R3", "property": "lattice thermal conductivity", "of": {"temperature_K": 300}, "method": {"name": "the phonons' Boltzmann equation with three-phonon, four-phonon and isotope scattering but none by spins, and wave-like tunnelling between branches, on forces from r²SCAN+U", "program": "The DFT code, phono3py 4.13 and FourPhonon 1.3, with our own scripts for the force constants", "known_error": "In our test of r²SCAN near 300 K on 7 crystals with such strongly damped phonons, it was typically a factor of 1.4 from the measured value, and mostly too low. None of those was a metal or a magnet, or held hydrogen."}, "notes": ["The crystal is taken as perfectly ordered, and any mixing of its elements on one kind of site, as in a solid solution, would usually lower the conductivity, and greatly if their masses differ widely.", "The conductivity is a mean over directions, for the perfect lattice as it is at 0 K, whether or not that survives to this temperature.", "The force constants were fitted to the forces in 70 randomly displaced supercells, with Born charges found by perturbation theory with PBEsol+U, on the crystal as relaxed in that, with a U of 3.9 eV on Mn.", "The strongest bonds set the cubic forces' share, which says little of a loosely held atom.", "The carriers' medians are weighted by the heat that each mode carries, and that of the free path needn't be the product of the other two. These medians follow whichever modes still carry the heat, so more scattering can raise them.", "Branches are counted from the lowest at each wavevector.", "The phonons' mesh has 729 wavevectors, and a listed mode's share of the heat is that of all its equivalent wavevectors together. The modes nearest Γ also stand for the longer waves that the mesh misses, so their shares, and those of the lowest frequencies, depend on the mesh. The four-phonon rates are sampled at random, so the lifetime and share of a mode that is scattered mostly that way can be far off.", "Tunnelling between branches is in the conductivity, and is left out of the shares of the heat and of the medians.", "An element's sites are numbered in the order in which the structure lists them.", "The heat capacity and the diffusivity too are the vibrations' alone.", "Wavevectors q are in the reciprocal axes of the conventional cell.", "The vibrations are calculated without spin–orbit coupling, which can shift them with such heavy atoms.", "The remaining notes are on the crystal's structure and ground state.", "In our tests on oxides, the gap in r²SCAN with a U missed measured ones by 0.5 eV on average, and was about as often too wide as too narrow.", "With spin–orbit coupling a gap in r²SCAN+U is usually too narrow, so it needn't be nearer the real one than the gap without.", "r²SCAN+U can choose the wrong magnetic order, or give one to a crystal that really has none."], "caution": "Some of these results are doubtful; see the notes after them.", "structure": {"cell": {"a": 5.677, "c": 14.164}, "sites": [["Bi", "3a", 0, 0, 0], ["Bi", "3a", 0, 0, 0.496], ["Mn", "3a", 0, 0, 0.7207], ["Ti", "3a", 0, 0, 0.2161], ["O", "9b", -0.0018, 0.5672, 0.9429], ["O", "9b", 0.0985, 0.3733, 0.7811]], "relaxed_in": "r²SCAN+U (U = 1.7 eV on Mn and 1.4 eV on Ti)", "starting_structure": "a calculated one from the Alexandria database"}, "values": {"conductivity_W_per_m_K": 2.3, "conductivity_by_axis_W_per_m_K": {"a": 2.4, "b": 2.4, "c": 2.0}, "isotopically_pure_conductivity_W_per_m_K": 2.3, "conductivity_in_100_nm_grains_W_per_m_K": 1.9, "conductivity_by_axis_within_one_100_nm_grain_W_per_m_K": {"a": 2.0, "b": 2.0, "c": 1.6}, "frequency_below_which_heat_is_carried_in_100_nm_grains_cm-1": {"50%": 49, "90%": 211}, "percent_of_heat_by_the_lowest_three_branches_in_100_nm_grains": 72, "lattice_thermal_diffusivity_mm2_per_s": 0.87, "isochoric_heat_capacity_MJ_per_m3_K": 2.59, "heat_carriers": {"median_free_path_nm": 22, "median_speed_km_per_s": 2.3, "median_lifetime_ps": 7.8, "percent_of_heat_capacity_that_carries_half_the_heat": 0.58}, "frequency_below_which_heat_is_carried_cm-1": {"50%": 40, "90%": 177}, "percent_of_heat_by_frequency_cm-1": {"0 to 50": 66, "50 to 100": 19, "100 to 150": 2, "150 to 200": 4, "200 to 250": 2, "250 to 300": 1, "over 300": 5}, "percent_of_heat_by_branch": {"1": 21, "2": 32, "3": 26, "4": 1, "5": 3, "6": 4, "7 to 30": 13}, "modes_that_carry_the_most_heat": [{"branch": 3, "at": "q = (1/9, 0, 0)", "equivalent_wavevectors": 6, "frequency_cm-1": 38, "speed_km_per_s": 4.8, "lifetime_ps": 14, "percent_of_heat": 8.6}, {"branch": 3, "at": "q = (0, 0, 1/3)", "equivalent_wavevectors": 2, "frequency_cm-1": 35, "speed_km_per_s": 4.2, "lifetime_ps": 30, "percent_of_heat": 5.5}, {"branch": 2, "at": "q = (1/9, 0, 0)", "equivalent_wavevectors": 6, "frequency_cm-1": 18, "speed_km_per_s": 2.3, "lifetime_ps": 36, "percent_of_heat": 5.2}, {"branch": 2, "at": "q = (1/9, 0, 1/3)", "equivalent_wavevectors": 6, "frequency_cm-1": 29, "speed_km_per_s": 2.5, "lifetime_ps": 29, "percent_of_heat": 4.5}, {"branch": 2, "at": "q = (0, 1/9, 1/3)", "equivalent_wavevectors": 6, "frequency_cm-1": 28, "speed_km_per_s": 2.4, "lifetime_ps": 26, "percent_of_heat": 3.6}, {"branch": 3, "at": "q = (0, 1/9, 1/3)", "equivalent_wavevectors": 6, "frequency_cm-1": 49, "speed_km_per_s": 4.1, "lifetime_ps": 7.9, "percent_of_heat": 3.3}, {"branch": 3, "at": "q = (1/9, 0, 1/3)", "equivalent_wavevectors": 6, "frequency_cm-1": 49, "speed_km_per_s": 3.9, "lifetime_ps": 7.4, "percent_of_heat": 2.8}, {"branch": 1, "at": "q = (0, 1/9, 1/3)", "equivalent_wavevectors": 6, "frequency_cm-1": 27, "speed_km_per_s": 2.5, "lifetime_ps": 18, "percent_of_heat": 2.7}], "heat_capacity_weighted_anharmonic_linewidth_percent_of_frequency": 6.0, "cubic_forces_at_classical_thermal_displacements_percent_of_harmonic": 15, "four_phonon_percent_of_heat_carrying_phonons_scattering": 17, "tunnelling_percent_of_conductivity": 27}, "ground_state": {"method": "r²SCAN+U", "program": "dft", "energy_above_hull_meV_per_atom": 22, "magnetic_order": "antiferromagnetic"}, "notes_on_the_results": {"notes": ["The forces are those of the antiferromagnetic state that was calculated, at 0 K. Its spins then have less symmetry than the crystal, so the fit averages the force constants over their domains, and misses the harmonic forces by 0.8%. Heat that the spins carry is left out, and so is their scattering of phonons. That scattering would lower the lattice's part, above all where the spins are disordered. In our test at 300 K, MnF₂, MnO and MnTe, and NiO and Fe₂O₃ with a U, came out at 0.7 to 1.4 times their measured conductivities, but Cr₂O₃ at 3.4 times.", "The conductivity would be 16% higher without four-phonon scattering, and unchanged in the relaxation-time approximation.", "Our own correction for the longest sound waves, which phono3py's mesh samples poorly, gives 12% of the conductivity.", "The grains' walls are taken to scatter every phonon. The conductivity in grains includes 0.61 W/(m K) of tunnelling, which was calculated again with the walls' scattering added to the modes' widths. The values by axis within one grain include tunnelling.", "Tunnelling isn't calculated again for the mean values without four-phonon scattering and with one isotope of each element, but is held at 0.61 W/(m K).", "By the fitted force constants, the lowest optical mode at Γ is 83 cm⁻¹, moving the atoms mostly perpendicular to c, with 90% of its kinetic energy on Bi (47% on Bi1 and 44% on Bi2); and the lowest mode of the waves that double the cell, at q = (1/2, 0, 1/2), is 44 cm⁻¹, with 70% of its kinetic energy on Bi (58% on Bi1 and 12% on Bi2) and 19% on O (13% on O2). A mode can be low because its atoms are heavy, so these shares needn't show which atom is held most loosely.", "At 300 K its phonons are strongly damped. Heat then also shifts their frequencies, which is left out, and can change the value by a third or more.", "A separate calculation of its harmonic spectrum, by frozen waves, found no imaginary mode at its own wavevectors."]}, "run_times": {"this_property": ["Drawing of randomly displaced supercells: 3 s on 4 vCPUs (AMD EPYC).", "r²SCAN+U single point, 74 runs (spin-polarised): from 11 s (60 atoms, 6 k-points) to 2.3 min (100 atoms, 6 k-points) on 16 vCPUs, summing to 43 min.", "PBEsol+U single point (20 atoms, 32 k-points, spin-polarised): 19 s on 4 vCPUs (Intel Xeon).", "PBEsol+U single point (20 atoms, 168 k-points, spin-polarised): 17 s on 16 vCPUs (AMD EPYC).", "PBEsol+U relaxation (20 atoms, 32 k-points, spin-polarised, 8 steps): 16 s on 16 vCPUs (AMD EPYC).", "PBEsol+U single point with band energies, 3 runs (20 atoms, 168 k-points, spin-polarised): from 35 s (bands at 146 k-points) to 78 s (bands at 80 k-points) on 16 vCPUs, summing to 3.0 min.", "PBEsol+U DFPT permittivity and Born charges with their ground state (20 atoms, 75 k-points, further k-points of its own for the field's response, spin-polarised): 2.4 min on 16 vCPUs (Intel Xeon).", "phono3py and FourPhonon, phonon Boltzmann transport with three-phonon scattering and randomly sampled four-phonon processes, after a fit of force constants to given forces (10 atoms, 729 three-phonon q-points): 3.6 min on 16 vCPUs (AMD EPYC).", "Together these used 14 vCPU-hours."]}}